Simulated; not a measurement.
{"step": "Ru(EtCp)(dmpd)* → Ru(dmpd)* + (EtCp)*", "covered_by": "CO*, 12 in the cell, or 7.5 a nm²", "abbreviations": {"dmpd": "2,4-dimethylpentadienyl, C7H11", "EtCp": "ethylcyclopentadienyl, C7H9"}, "face": "Ru(0001)", "about": "Part of a network of reactions for the thermal atomic layer deposition of Ru on itself. The slab was cut from the crystal at rev-vdW-DF2's lattice (a = 2.711, c = 4.276 Å), and is 6.4 Å thick, with its lowest 50% of atoms held. In rev-vdW-DF2's tests of this slab with Cl, CO and an adatom, a finer k-mesh than the energies' moved an energy of adsorption by up to 0.01 eV (0.5%), a wider cell (where the site was the same) by 0.01 eV (0.6%), and more held layers by 0.07 eV (3.3%), where the percentages are of those energies' mean size.", "method": "Plane-wave PAW DFT in our DFT code. rev-vdW-DF2 made the structures and vibrations, from starts that learned potentials proposed, and r²SCAN+rVV10, optB88-vdW and RPBE are single points on those structures. optB88-vdW is close kin to rev-vdW-DF2, so their agreement shows little. RPBE has no dispersion, so it binds large fragments too weakly, to the slab and to each other. A star marks what is adsorbed. Energies are electronic, with no zero-point energy unless they say so. PET-MAD ran with D3 dispersion. The slab is Ru100, with its lowest 50 atoms held, in a cell of 1.59 nm² by 27.5 Å, with a dipole correction. Its k-mesh is 2×2 shifted for structures and 3×3 shifted for energies, which are extrapolated from a Gaussian smearing of 0.2 eV. Each energy had a search for lower electronic states. rev-vdW-DF2's also tested for a magnet, and the other methods have spin only where it found one. In a bond or a structure the slab's atoms are marked (s) and the layer's (l), and z is from the slab's highest atom under the layer alone. Atoms count as bonded within 1.22 times the sum of their covalent radii plus 0.1 Å, and hollows of different stacking aren't told apart. Wavenumbers are with the slab held still, so by the reduced mass the stretch of a bond to one of its atoms is too low, by up to about half where that atom is much the lighter. The layer is held still too, so the stretch of a heavy atom's bond to one of its light atoms can be several times too low. The layer's copies are spectators, and whatever the equation names is added to them. Every structure has that same count, which stay whole on the slab but are arranged anew, and its energy is taken against the layer alone, as its own search arranged it, which needn't be the lowest way. What is added can squeeze the spectators into the rest of a small cell, which can cost more than on a wide face at this coverage. Only a metal atom that is added, bare or in a complex, may bond to spectators, and not if one of its ligands is their like. Any other bond to one counts as another species, and so as another step. Whether such a layer would form, or last at a process's temperature, isn't tested here. Each reactant and product is at its lowest found, in a cell of its own with the whole layer. But Ru(EtCp)(dmpd)* was sought by landing the free molecule, so a lower form may lie behind a barrier. A path may pass through such a form, and the values still count from the given one.", "the_layer_alone_in_rev-vdW-DF2": {"copies_by_their_bonds": {"C to 1 Ru": 9, "C to 3 Ru": 3}}, "search": "The learned potential PET-MAD began 32 scans, tried tops in 128 further arrangements of the spectators, and refined the lowest. DFT tried 3 of its lowest paths, and a lower one may exist. Moves between sites, of the spectators too, are taken to be faster than the step.", "known_errors": ["Against 15 barriers of small molecules on Ru, Rh, Ir and NiAl, derived from measurements (three are those of functionals that match molecular beams, one of them RPBE), the mean absolute error was 0.41 eV (46% of the mean size) in rev-vdW-DF2, 0.50 (55%) in r²SCAN+rVV10, 0.35 (39%) in optB88-vdW and 0.16 (18%) in RPBE. On average rev-vdW-DF2 put the 7 from the gas 0.56 eV (77%) too low, the 5 splittings on the surface 0.29 eV (31%) too low and the 3 recombinations 0.28 eV (22%) too high. In rev-vdW-DF2, 29 differences between them of over 0.2 eV (0.87 on average) were 58% off, and 86% had the right sign. So rev-vdW-DF2 missed our pass mark (0.2 eV and 25%, with differences under 50% off and 85% right in sign). RPBE met it. Trends between faces are barely tested. No measured case had a halogen, a precursor or a large ligand, or was on Mo or a silicide.", "In all 26 whole reactions that were checked against tabulated enthalpies (of metal halides, carbonyls and RuO₄), all four methods put the way from the gaseous precursor to the film too far uphill, by a mean 1.6 to 1.9 eV a molecule (47% to 57% of the mean size). Their spread doesn't show this error, and how it's shared among the steps is unknown.", "That check is of clean faces. Among spectators only two values were checked, water's binding among O on Ru and CO's barrier to burning among O on Rh (with 0.44 of a layer, against the measured 0.5), and the mean absolute error was 0.18 eV (20% of the mean size) in rev-vdW-DF2, 0.33 (37%) in r²SCAN+rVV10, 0.18 (21%) in optB88-vdW and 0.27 (30%) in RPBE. These are too few for a pass.", "A lower arrangement may exist. A fragment that is no step's reactant has seldom had such a start.", "Of 161 random states and tops on covered faces, a search twice as long from another seed found one lower by over 0.1 eV for 29 (18%), by 1.12 eV at most, and only a higher one for 25. It found one for 1 of the 2 that had none.", "In 14 random cases with no spin in the narrower cells, VASP's r²SCAN+rVV10 gave the saddles' heights over their two ends within 0.008 eV of this program's on average (1.0% of their mean size), and 0.04 eV at worst."], "outcome": "The top is a saddle that was converged on DFT's forces, with a negative curvature along its mode. DFT relaxations from its two sides gave the structures before and after it. Those could stop at 0.05 eV/Å, so either may be a shelf and no true minimum. The saddle's mode hardly changes the reacting Ru–C distance, so it's mainly another motion, such as a turn, a slide or an approach to the slab.", "top_above_the_reactants_eV": {"covered": {"rev-vdW-DF2": 0.9, "r²SCAN+rVV10": 0.93, "optB88-vdW": 0.85, "RPBE": 0.58, "range": "0.35 eV, 43% of their mean size (0.08 eV without RPBE)"}, "clean": {"r²SCAN+rVV10": 0.99, "optB88-vdW": 0.98, "RPBE": 1.17}}, "top_above_the_free_molecule_eV": {"covered": {"rev-vdW-DF2": -0.99, "r²SCAN+rVV10": -1.32, "optB88-vdW": -0.89, "RPBE": 2.69, "range": "4.01 eV, 272% of their mean size (0.43 eV without RPBE)", "signs": "differ, but only by RPBE's"}, "clean": {"r²SCAN+rVV10": -0.94, "optB88-vdW": -0.52, "RPBE": 1.8}}, "rates": {"about": "By transition-state theory, at kT/h over the highest in free energy of the top and the two sides, with no tunnelling, diffusion or count of equivalent paths. Where two fragments meet, a constant is per site, and is to be multiplied by both coverages. The adsorbate's atoms vibrate harmonically on a rigid slab, with imaginary modes and those under 50 cm⁻¹ raised to that, which understates the entropy of what is loosely bound. They leave out the layer's own vibrations and the entropy of its arrangements. The products apart have no energy here, so no rise to them is counted.", "°C": [200, 300, 400], "forward": {"rev-vdW-DF2_zero_point_change_to_the_top_eV": -0.03, "rev-vdW-DF2_prefactor_over_the_top_at_300_°C_per_s": "5.2e+12", "log10_rate_constant_per_s": {"rev-vdW-DF2": [3.5, 5.1, 6.3], "r²SCAN+rVV10": [3.1, 4.8, 6.0], "optB88-vdW": [3.9, 5.5, 6.6], "RPBE": [6.8, 7.9, 8.6], "range": [3.7, 3.1, 2.6], "range_without_RPBE": [0.8, 0.7, 0.6]}}, "from_the_gas": {"about": "Of an ideal gas that is trapped at every collision, and then either leaves or takes this step, on 15 sites a nm². It assumes a free way to where the path begins, which may be a ready hole in the layer, so the real chance may be orders of magnitude lower.", "collisions_per_site_and_s_at_10_Pa": [4700.0, 4300.0, 4000.0], "log10_chance_per_collision_if_the_way_in_is_free": {"rev-vdW-DF2": [0.0, 0.0, 0.0], "r²SCAN+rVV10": [0.0, 0.0, 0.0], "optB88-vdW": [0.0, 0.0, -0.1], "RPBE": [-34.6, -29.6, -26.0], "range": [34.6, 29.6, 26.0], "range_without_RPBE": [0.0, 0.0, 0.1]}}}, "in_rev-vdW-DF2": {"apart": {"Ru(EtCp)(dmpd)*": "C to 1 Ru (×3); H to 1 Ru"}, "along_the_path": {"before": {"eV_against_the_top_on_the_structures_mesh": -0.72, "parting_Ru1–C30_Å": 2.23, "bonded": "C to 1 Ru (×4)"}, "top": {"eV_against_the_top_on_the_structures_mesh": 0.0, "parting_Ru1–C30_Å": 2.17, "bonded": "C to 1 Ru (×5)"}, "after": {"eV_against_the_top_on_the_structures_mesh": -1.26, "parting_Ru1–C30_Å": 3.98, "bonded": "C to 1 Ru (×5); Ru to a spectator's O (×2)"}}, "at_the_top": {"bonds_to_the_slab_Å": {"C27–Ru(s)": [2.25], "C28–Ru(s)": [2.2], "C30–Ru(s)": [2.29], "C32–Ru(s)": [2.28], "C34–Ru(s)": [2.3]}, "own_bonds_Å": {"Ru1–C2": 2.1, "Ru1–C5": 2.1, "C2–C5": 1.44, "C5–C6": 1.51, "Ru1–C10": 2.14, "C5–C10": 1.44, "Ru1–C12": 2.13, "C10–C12": 1.44, "Ru1–C13": 2.1, "C12–C13": 1.44, "C12–C16": 1.5, "C20–C24": 1.52, "C24–C27": 1.51, "C27–C28": 1.5, "Ru1–C30": 2.17, "C28–C30": 1.5, "C30–C32": 1.45, "C27–C34": 1.44, "C32–C34": 1.47}, "bader_charge_e": 0.43, "bader_charges_e": {"Ru1": 0.7, "C2": -0.07, "C5": -0.06, "C6": 0.03, "C10": -0.1, "C12": -0.06, "C13": -0.07, "C16": 0.03, "C20": 0.02, "C24": 0.06, "C27": -0.1, "C28": -0.18, "C30": -0.28, "C32": -0.14, "C34": -0.14}, "work_function_eV": {"the_layer_alone": 6.45, "with_it": 4.81}, "wavenumbers_cm-1": "45i 31 36 60 73 80 94 111 129 135 150 157 168 186 189 226 234 263 298 303 320 390 415 418 437 445 470 471 524 528 544 562 595 629 723 738 762 780 793 822 829 842 847 859 886 907 929 946 958 964 966 978 984 1006 1008 1014 1017 1024 1042 1042 1102 1173 1175 1214 1234 1257 1264 1285 1323 1341 1351 1353 1358 1361 1369 1396 1407 1414 1429 1434 1437 1439 1447 1459 1474 2804 2837 2865 2934 2936 2962 2970 2991 2997 3016 3020 3023 3028 3031 3034 3047 3094 3107 3109 3121", "to_the_nearest_spectators_Å": ["H25–O(l) 2.24", "H35–O(l) 2.47", "H31–C(l) 2.47"], "structure_Å": "Ru1 0.00 0.00 4.17; C2 0.83 -1.62 5.22; H3 1.78 -1.39 5.70; H4 0.85 -2.57 4.67; C5 -0.44 -1.26 5.79; C6 -1.59 -2.24 5.81; H7 -1.58 -2.80 6.76; H8 -1.48 -2.98 5.00; H9 -2.57 -1.75 5.71; C10 -0.72 0.10 6.18; H11 -1.75 0.32 6.45; C12 0.10 1.24 5.89; C13 1.41 1.04 5.33; H14 2.15 0.39 5.80; H15 1.85 1.89 4.79; C16 -0.51 2.61 5.95; H17 -0.19 3.12 6.87; H18 -1.61 2.58 5.93; H19 -0.16 3.23 5.10; C20 -4.83 -1.40 3.19; H21 -4.36 -2.30 3.61; H22 -5.66 -1.10 3.85; H23 -5.28 -1.70 2.22; C24 -3.85 -0.25 3.01; H25 -4.39 0.64 2.65; H26 -3.45 0.05 3.99; C27 -2.65 -0.54 2.14; C28 -1.54 0.46 2.01; H29 -1.62 1.41 2.56; C30 -0.28 -0.35 2.04; H31 0.77 0.02 2.18; C32 -0.61 -1.76 2.06; H33 0.05 -2.54 2.42; C34 -2.08 -1.86 2.07; H35 -2.58 -2.73 2.48; Ru(s) -2.80 -1.19 -0.01; Ru(s) -1.45 1.10 -0.09; Ru(s) -0.08 -1.18 -0.08; O(l) -4.08 2.85 2.67; O(l) -1.49 -4.95 2.54; C(l) 3.14 0.12 1.51"}}, "notes": ["On the clean face, the saddle's mode hardly changes the reacting Ru–C distance, so it's mainly another motion, such as a turn, a slide or an approach to the slab.", "In RPBE the reactant lies above the free molecule at this structure, so barriers and rates from that state mean little there."], "doubts": ["The barrier to getting through the layer from the gas has no estimate here, and may be what limits this step."], "run_times": ["a search for a fragment's layers with the learned potential PET-MAD (162 atoms): 6,387 s on 16 vCPUs (Intel Xeon).", "anneals by molecular dynamics, and relaxations with a learned potential, and not DFT (124 atoms): 108 s on one shared H100.", "relaxations with a learned potential, and not DFT (124 atoms): 2 s on one shared H100.", "rev-vdW-DF2 relaxation of a slab in our DFT code, 4 runs (124 atoms): 232 to 694 s each on 16 vCPUs (AMD EPYC).", "rev-vdW-DF2 single point on a slab in our DFT code, with a search for lower electronic states, 3 runs (124 atoms): 91 to 3,045 s each on 16 vCPUs (AMD EPYC, Intel Xeon).", "a search for a fragment's poses with the learned potential PET-MAD (135 atoms): 786 s on 16 vCPUs (AMD EPYC).", "a search for a step's saddles with the learned potential PET-MAD, 2 runs (135 to 159 atoms): 3,737 to 8,157 s each on 16 vCPUs (AMD EPYC, Intel Xeon).", "a search for a fragment's poses among spectators with the learned potential PET-MAD (159 atoms): 838 s on 16 vCPUs (Intel Xeon).", "rev-vdW-DF2 search for a saddle and its ends in our DFT code, with the learned potential PET-MAD choosing the steps (159 atoms): 4,543 s on 16 vCPUs (AMD EPYC).", "r²SCAN+rVV10 single point on a slab in our DFT code, with a search for lower electronic states, 2 runs (124 to 159 atoms): 461 to 1,275 s each on 16 vCPUs (AMD EPYC, Intel Xeon).", "optB88-vdW single point on a slab in our DFT code, with a search for lower electronic states, 2 runs (124 to 159 atoms): 178 to 215 s each on 16 vCPUs (AMD EPYC, Intel Xeon).", "RPBE single point on a slab in our DFT code, with a search for lower electronic states, 2 runs (124 to 159 atoms): 161 to 228 s each on 16 vCPUs (Intel Xeon).", "a run of our DFT code that needed more memory (159 atoms): 759 s on 16 vCPUs (Intel Xeon).", "rev-vdW-DF2 single point on a slab in our DFT code, with a search for lower electronic states (159 atoms): 975 s on 32 vCPUs (Intel Xeon).", "rev-vdW-DF2 force constants of an adsorbate by finite differences in our DFT code, 6 runs (159 atoms): 1,518 to 5,197 s each on 16 vCPUs (AMD EPYC, Intel Xeon)."]}